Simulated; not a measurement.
{"material": "amorphous B₀.₇La₀.₃O₁.₀₉N₀.₂₇ on GaN", "family": "amorphous insulators on GaN and silicon carbide", "design": {"channel": "GaN", "host": "B", "guest": "La", "share": 0.3, "nitrogen": 0.2}, "what": "one cell of amorphous B₀.₇La₀.₃O₁.₀₉N₀.₂₇", "formula": "La15B35N14O54", "method": "Quenched from the melt with the learned potential PET-MAD, which also gave the vibrations, and relaxed with its cell in r²SCAN (our DFT code). The gap with vibrations is from one snapshot, so its difference from the gap at rest is noisy. A gap is at Γ. It passes over one filled level for every 20 anions, and up to as many empty ones that are spread over fewer than ten atoms. The optical permittivity is from r²SCAN in VASP.", "check_against_measurements": {"summary": "Barriers for holes were compared with 18 photoemission values from three groups, mostly of simple oxides on GaN. A change of insulator within one group's values was 0.63 eV off, against 1.03 eV for predicting no change, but among the metal oxides alone it was hardly better than predicting no change. Barriers for electrons failed the same check (1.6 eV off, no better than no change), and oxynitrides, the interface's own dipole and the other properties are unchecked.", "properties": {"barrier for holes": {"bar": "missed, with an error in a change of 0.63 eV, where 0.5 was allowed and predicting no change gives 1.03", "least_change_taken_as_resolved": "0.65 eV"}}, "failed": {"barrier for electrons": "an error in a change of 1.63 eV, against a bar of 0.50 and 1.60 for predicting no change"}}, "caveats": ["The hybrid's gaps of these glasses can miss those of real films by about 2 eV either way. Silica's is 9.9 eV against a measured 8.9 (Afanas'ev and Stesmans, 2000), and MgO's barriers on GaN are 2.3 eV for holes and 0.1 for electrons, against a measured 1.2 and 2.8 (Supardan and colleagues, 2019)."], "caution": "Some of these results are doubtful; see the notes after them.", "quench_ps": 13.8, "partly_crystallised": false, "density_g_cm3": 3.693, "optical_permittivity_zz": 3.066, "gap_ev": {"r2scan": 4.205, "hse06": 5.097, "dielectric_dependent_pbe0": 6.533, "dielectric_dependent_pbe0_with_vibrations": 6.276}, "cations": {"B": {"anions_around": 2.971, "median_bond_angstrom": 1.4}, "La": {"anions_around": 7.267, "median_bond_angstrom": 2.55}}, "largest_force_left_ev_angstrom": 0.131, "structure_from_learned_potential": {"lattice_angstrom": [[11.723, 0.0, 0.0], [0.0, 11.723, 0.0], [0.0, 0.0, 11.723]], "sites_fractional": [["O", 0.8947, 0.7779, 0.8908], ["B", 0.6032, 0.0775, 0.6179], ["O", 0.8986, 0.4418, 0.3086], ["O", 0.2475, 0.7242, 0.1212], ["B", 0.8754, 0.1085, 0.4492], ["O", 0.197, 0.5094, 0.3965], ["B", 0.6588, 0.6353, 0.5581], ["La", 0.2892, 0.0695, 0.1528], ["O", 0.7852, 0.0681, 0.184], ["B", 0.7836, 0.493, 0.875], ["O", 0.0093, 0.245, 0.8854], ["O", 0.1374, 0.5137, 0.9515], ["N", 0.8983, 0.9934, 0.4857], ["La", 0.8084, 0.9388, 0.8236], ["O", 0.6496, 0.5223, 0.2636], ["O", 0.8575, 0.0631, 0.6759], ["O", 0.1352, 0.1032, 0.4301], ["O", 0.5968, 0.7335, 0.5563], ["B", 0.3646, 0.4603, 0.6742], ["B", 0.7948, 0.7141, 0.8983], ["O", 0.3461, 0.5073, 0.2577], ["O", 0.6865, 0.5842, 0.6562], ["O", 0.1296, 0.738, 0.2898], ["O", 0.1473, 0.738, 0.8088], ["O", 0.6928, 0.7684, 0.8778], ["B", 0.814, 0.8181, 0.2394], ["La", 0.3213, 0.5695, 0.0462], ["La", 0.0056, 0.6102, 0.3796], ["B", 0.4654, 0.1443, 0.3221], ["B", 0.1514, 0.4044, 0.6547], ["O", 0.7395, 0.3051, 0.5861], ["B", 0.2552, 0.7444, 0.8482], ["N", 0.2463, 0.3449, 0.8917], ["B", 0.573, 0.4631, 0.9651], ["B", 0.7952, 0.1617, 0.2589], ["O", 0.0681, 0.3721, 0.5887], ["N", 0.7325, 0.2097, 0.8705], ["B", 0.4813, 0.2845, 0.0627], ["O", 0.72, 0.0139, 0.0048], ["La", 0.9193, 0.2673, 0.6901], ["N", 0.9467, 0.8738, 0.6591], ["N", 0.6244, 0.0461, 0.5053], ["O", 0.1957, 0.3046, 0.1566], ["B", 0.2359, 0.5147, 0.2889], ["O", 0.8128, 0.8912, 0.3305], ["La", 0.5419, 0.107, 0.8896], ["O", 0.2314, 0.8928, 0.6014], ["B", 0.0637, 0.1414, 0.8941], ["N", 0.0118, 0.3405, 0.1628], ["B", 0.1971, 0.7849, 0.2044], ["B", 0.1205, 0.3982, 0.1708], ["O", 0.5444, 0.5752, 0.9677], ["O", 0.588, 0.1885, 0.6599], ["O", 0.9548, 0.1891, 0.4804], ["N", 0.8225, 0.2689, 0.2145], ["B", 0.9624, 0.776, 0.5808], ["B", 0.7027, 0.3155, 0.8783], ["O", 0.3944, 0.0061, 0.7831], ["O", 0.3777, 0.2239, 0.8474], ["O", 0.5044, 0.7777, 0.1049], ["O", 0.4346, 0.0361, 0.2918], ["O", 0.9903, 0.0462, 0.8994], ["B", 0.6259, 0.281, 0.591], ["La", 0.5407, 0.8688, 0.4178], ["O", 0.0812, 0.1244, 0.6295], ["N", 0.8044, 0.5977, 0.9307], ["O", 0.125, 0.4524, 0.7623], ["La", 0.1416, 0.9079, 0.4125], ["La", 0.3764, 0.3995, 0.4356], ["O", 0.8499, 0.7116, 0.2304], ["B", 0.3347, 0.8791, 0.5531], ["B", 0.6592, 0.1135, 0.4123], ["B", 0.9059, 0.9788, 0.6095], ["N", 0.501, 0.3857, 0.0247], ["N", 0.432, 0.951, 0.9894], ["O", 0.5844, 0.168, 0.3366], ["La", 0.6767, 0.6625, 0.1081], ["O", 0.6854, 0.5782, 0.452], ["O", 0.2699, 0.3976, 0.6295], ["B", 0.1649, 0.4366, 0.8738], ["B", 0.8844, 0.8879, 0.424], ["O", 0.5527, 0.3362, 0.5189], ["B", 0.6478, 0.6097, 0.342], ["La", 0.9928, 0.6141, 0.8078], ["O", 0.416, 0.5374, 0.6119], ["N", 0.95, 0.7927, 0.4568], ["O", 0.2138, 0.9037, 0.2147], ["La", 0.7211, 0.3713, 0.3886], ["O", 0.6172, 0.7154, 0.3096], ["N", 0.6752, 0.4267, 0.9015], ["O", 0.0759, 0.1319, 0.1375], ["O", 0.4607, 0.1805, 0.0836], ["O", 0.4123, 0.4213, 0.7776], ["O", 0.9899, 0.6664, 0.61], ["O", 0.3332, 0.6601, 0.8647], ["B", 0.9101, 0.3542, 0.2336], ["B", 0.0901, 0.2408, 0.1536], ["B", 0.0678, 0.1384, 0.5157], ["B", 0.3548, 0.3406, 0.8379], ["N", 0.1857, 0.1254, 0.8929], ["O", 0.8608, 0.4382, 0.8084], ["O", 0.341, 0.8478, 0.4412], ["O", 0.3908, 0.232, 0.3292], ["N", 0.7764, 0.142, 0.3816], ["O", 0.7563, 0.8677, 0.142], ["O", 0.5884, 0.9953, 0.7079], ["B", 0.7481, 0.9816, 0.1114], ["B", 0.4751, 0.9354, 0.7161], ["O", 0.4386, 0.9033, 0.6044], ["O", 0.1495, 0.506, 0.1992], ["B", 0.3927, 0.9102, 0.8688], ["La", 0.8765, 0.1874, 0.024], ["B", 0.2544, 0.2193, 0.8823], ["B", 0.4691, 0.8621, 0.0496], ["La", 0.5375, 0.6531, 0.7644], ["La", 0.1354, 0.9536, 0.7613], ["O", 0.2838, 0.8586, 0.8731], ["O", 0.4802, 0.8442, 0.8014]]}, "structure_after_r2scan": {"lattice_angstrom": [[11.084, -0.142, -0.145], [-0.142, 12.109, -0.331], [-0.145, -0.331, 11.812]], "sites_fractional": [["O", 0.9071, 0.7608, 0.8687], ["B", 0.5862, 0.0655, 0.6172], ["O", 0.8869, 0.4559, 0.309], ["O", 0.2545, 0.7234, 0.097], ["B", 0.8369, 0.1028, 0.4614], ["O", 0.2015, 0.5351, 0.391], ["B", 0.7155, 0.6365, 0.5899], ["La", 0.2549, 0.0436, 0.0818], ["O", 0.7547, 0.0795, 0.1883], ["B", 0.7979, 0.4934, 0.9062], ["O", 0.0019, 0.2193, 0.8973], ["O", 0.1358, 0.4876, 0.9553], ["N", 0.8539, 0.9888, 0.4909], ["La", 0.8125, 0.922, 0.8285], ["O", 0.6014, 0.4844, 0.3606], ["O", 0.8355, 0.0535, 0.6892], ["O", 0.1046, 0.0915, 0.442], ["O", 0.6399, 0.7244, 0.5933], ["B", 0.3724, 0.4582, 0.6656], ["B", 0.8099, 0.7071, 0.913], ["O", 0.3484, 0.5284, 0.2463], ["O", 0.7529, 0.5952, 0.6877], ["O", 0.1498, 0.7464, 0.2731], ["O", 0.1526, 0.7235, 0.7757], ["O", 0.7021, 0.7639, 0.9188], ["B", 0.8684, 0.8539, 0.2207], ["La", 0.3172, 0.5604, 0.0427], ["La", 0.0098, 0.6377, 0.3663], ["B", 0.4078, 0.1478, 0.3092], ["B", 0.1479, 0.414, 0.6481], ["O", 0.7325, 0.3017, 0.6244], ["B", 0.2588, 0.7306, 0.8337], ["N", 0.232, 0.3272, 0.8563], ["B", 0.57, 0.4656, 0.9868], ["B", 0.7722, 0.1654, 0.2739], ["O", 0.0461, 0.377, 0.5988], ["N", 0.7278, 0.2191, 0.8861], ["B", 0.457, 0.2886, 0.0514], ["O", 0.7218, 0.0182, 0.0011], ["La", 0.9136, 0.2549, 0.7161], ["N", 0.9365, 0.8783, 0.6525], ["N", 0.585, 0.0382, 0.5023], ["O", 0.1951, 0.3386, 0.1352], ["B", 0.2354, 0.5365, 0.2833], ["O", 0.9099, 0.9362, 0.297], ["La", 0.5431, 0.106, 0.8796], ["O", 0.2368, 0.9025, 0.5685], ["B", 0.0605, 0.1205, 0.8964], ["N", 0.0002, 0.3522, 0.1621], ["B", 0.1903, 0.783, 0.1722], ["B", 0.109, 0.4209, 0.1591], ["O", 0.5447, 0.5761, 0.9932], ["O", 0.5778, 0.1725, 0.6673], ["O", 0.9238, 0.1799, 0.5001], ["N", 0.819, 0.2672, 0.2441], ["B", 0.9672, 0.7939, 0.5641], ["B", 0.7021, 0.3222, 0.9011], ["O", 0.3896, 0.9796, 0.7788], ["O", 0.3779, 0.2164, 0.8202], ["O", 0.5454, 0.835, 0.1381], ["O", 0.329, 0.0644, 0.2684], ["O", 0.9928, 0.0245, 0.9059], ["B", 0.6153, 0.2653, 0.6059], ["La", 0.5828, 0.8387, 0.4508], ["O", 0.0698, 0.1256, 0.6425], ["N", 0.8131, 0.6011, 0.9571], ["O", 0.1396, 0.4698, 0.7569], ["La", 0.1833, 0.9358, 0.365], ["La", 0.398, 0.4207, 0.4163], ["O", 0.8736, 0.7441, 0.2263], ["B", 0.3461, 0.8683, 0.537], ["B", 0.6108, 0.1006, 0.407], ["B", 0.8796, 0.9757, 0.6124], ["N", 0.4841, 0.3897, 0.028], ["N", 0.4434, 0.9482, 0.9846], ["O", 0.531, 0.1211, 0.3214], ["La", 0.6915, 0.6884, 0.1163], ["O", 0.7398, 0.583, 0.4822], ["O", 0.2673, 0.4118, 0.6089], ["B", 0.1607, 0.4273, 0.8631], ["B", 0.9154, 0.9141, 0.4137], ["O", 0.5495, 0.3114, 0.5246], ["B", 0.6561, 0.5848, 0.3863], ["La", 0.9756, 0.6065, 0.7594], ["O", 0.4406, 0.5343, 0.6204], ["N", 0.981, 0.825, 0.4484], ["O", 0.1702, 0.8953, 0.157], ["La", 0.7493, 0.3651, 0.4375], ["O", 0.6419, 0.6772, 0.3289], ["N", 0.6813, 0.4303, 0.9323], ["O", 0.0799, 0.1586, 0.1265], ["O", 0.4332, 0.1858, 0.0569], ["O", 0.4149, 0.4089, 0.7638], ["O", 0.9829, 0.6829, 0.5786], ["O", 0.3426, 0.652, 0.8526], ["B", 0.9011, 0.3619, 0.2424], ["B", 0.0944, 0.2666, 0.1435], ["B", 0.0447, 0.1303, 0.5302], ["B", 0.3492, 0.3279, 0.81], ["N", 0.1899, 0.113, 0.884], ["O", 0.8725, 0.437, 0.8355], ["O", 0.3737, 0.8471, 0.426], ["O", 0.3768, 0.2537, 0.3291], ["N", 0.7371, 0.1391, 0.3896], ["O", 0.7969, 0.8897, 0.1286], ["O", 0.5884, 0.9832, 0.7018], ["B", 0.7516, 0.9925, 0.108], ["B", 0.4794, 0.9122, 0.7168], ["O", 0.4423, 0.8554, 0.6123], ["O", 0.1357, 0.5259, 0.197], ["B", 0.4005, 0.8951, 0.8706], ["La", 0.87, 0.1892, 0.0435], ["B", 0.2513, 0.2096, 0.8599], ["B", 0.4952, 0.8886, 0.0624], ["La", 0.5493, 0.6451, 0.7824], ["La", 0.1474, 0.9421, 0.7398], ["O", 0.2855, 0.8419, 0.8749], ["O", 0.4984, 0.8357, 0.8074]]}, "notes_on_the_results": {"known_limit": "Against 12 measured cases on GaN and SiC, ten of this method's conduction edges were within about 0.8 eV, as often high as low. MgO's was about 3 eV too low, and that of an oxide of Al and Ti 1.5 eV too high. So a change in the barrier for electrons between insulators was no better than predicting none. "}, "run_times": ["r²SCAN and HSE06 on the channel's crystal in our DFT code (4 atoms): 11 s on 16 vCPUs (Intel Xeon).", "melt, quench and vibrations of the glass with PET-MAD, 6 runs (118 atoms): 1,949 to 2,752 s each on 4 vCPUs (AMD EPYC).", "r²SCAN relaxation of the glass in our DFT code, 6 runs (118 atoms): 294 to 1,319 s each on 16 vCPUs (AMD EPYC, Intel Xeon).", "levels of the glass in our DFT code, once with HSE06 and twice with dielectric-dependent PBE0, 6 runs (118 atoms): 218 to 695 s each on 16 vCPUs (AMD EPYC, Intel Xeon).", "melt and quench of the insulator on the channel with PET-MAD, 10 runs (304 atoms): 1,348 to 1,981 s each on 16 vCPUs (AMD EPYC).", "r²SCAN relaxation of the stack in our DFT code, 10 runs (394 atoms): 494 to 1,292 s each on 16 vCPUs (AMD EPYC, Intel Xeon)."]}